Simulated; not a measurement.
{"formula": "GdPoCl", "space_group": "P4/nmm", "property": "relaxed structure and formation energy", "method": {"name": "r²SCAN+rVV10", "program": "our DFT code", "known_error": "On compounds with a large volume per atom in our tests, it missed measured formation enthalpies by 0.06 eV per atom and volumes by 1.7% on average."}, "notes": ["DFT took every step of the relaxation. No distortion of lower symmetry was looked for, except any that an order of spins or orbitals brings, so the crystal may be unstable against one.", "The values with spin–orbit coupling rest on a further run, with no atom moved and the spins started along c. All the others leave it out. In our tests on six compounds, our DFT code and VASP differed by 0.01 eV per atom on average in the coupling's effect on the formation energy.", "The hull is built from a list of measured and predicted phases of these elements, in the same method. Most of those were relaxed by a learned potential and then loosely by DFT, which in a few left the potential's cell as it was.", "Without spin–orbit coupling, which lowers free atoms of Tl, Pb, Bi and Po, the cohesive energy is too high.", "The density takes Po's mass number as 209.", "Nearly all the compounds of Po from which the hull is built are copies of like elements' compounds, so a missing competing phase is likelier than usual.", "Polonium has no stable isotope, so this crystal is radioactive.", "Its gap is called direct or indirect in the zone of the magnetic cell, which is twice as large as the crystal's primitive cell and folds its bands.", "Its two gaps alone don't show whether spin–orbit coupling has inverted the bands.", "Without spin–orbit coupling, the gap in r²SCAN+rVV10 of a compound of Pb, Bi or Po can be far wider than the real one, as it is in PbTe and Bi₂Te₃.", "With spin–orbit coupling a gap in r²SCAN+rVV10 is usually too narrow, unless the bands are inverted, so it needn't be nearer the real one than the gap without.", "r²SCAN+rVV10 can choose the wrong magnetic order, or give one to a crystal that really has none."], "values": {"formation_energy_eV_per_atom": -1.936, "energy_above_hull_meV_per_atom": 0, "cohesive_energy_eV_per_atom": 4.62, "band_gap_eV": 0.69, "gap_is_direct": true, "least_direct_gap_eV": 0.69, "density_g_per_cm3": 8.27, "volume_Å3_per_atom": 26.89, "magnetic_order": "antiferromagnetic", "kind_of_order_is_decided_in_this_method": true, "net_moment_μB_per_formula_unit": 0.0, "formation_energy_with_spin_orbit_eV_per_atom": -1.871, "band_gap_with_spin_orbit_eV": 0.12, "dimensions_of_bonding": 3, "is_polar": false, "nearest_neighbours_Å": {"Gd–Cl": 2.92, "Gd–Po": 3.3}, "neighbours": {"Gd": "4 Cl at 2.92 Å and 5 Po (1 at 3.30 and 4 at 3.33 Å)", "Po": "5 Gd (1 at 3.30 and 4 at 3.33 Å)", "Cl": "4 Gd at 2.92 Å [ClGd₄ tetrahedron, angles 99 to 115°]"}, "shortest_distances_of_other_pairs_Å": {"Po–Po": 3.83}, "lowest_mixture_of_other_formulas": [{"formula": "Gd2Po3", "space_group": "Fddd", "share_of_atoms": 0.556, "formation_energy_eV_per_atom": -1.317, "structure_is_by_analogy": true}, {"formula": "GdCl3", "space_group": "P6_3/m", "share_of_atoms": 0.444, "formation_energy_eV_per_atom": -2.69, "structure_is_from": "the Materials Project"}], "energy_above_that_mixture_meV_per_atom": -8}, "structure": {"origin_choice": 2, "cell": {"a": 4.434, "c": 8.208}, "sites": [["Gd", "2c", 0.25, 0.25, 0.2311], ["Po", "2c", 0.25, 0.25, 0.6337], ["Cl", "2a", 0.75, 0.25, 0]], "relaxed_in": "r²SCAN+rVV10", "before_relaxation": {"source": "a guess, made by putting other elements into another crystal's structure, with its cell estimated from like compounds, by learned potentials and a fit to DFT's volumes", "space_group": "P4/nmm", "origin_choice": 2, "cell": {"a": 4.472, "c": 8.193}, "sites": [["Gd", "2c", 0.25, 0.25, 0.2388], ["Po", "2c", 0.25, 0.25, 0.6352], ["Cl", "2a", 0.75, 0.25, 0]]}}, "notes_on_the_results": {"notes": ["Through its 4 Cl, Gd shares edges with 4 Gd, and corners with 4 Gd (Gd–Cl–Gd 99°). That count leaves out Po.", "The formation energy is relative to ferromagnetic hcp Gd, simple cubic Po and Cl₂ molecules.", "Another structure of this formula, one built by analogy with a form of LaTeCl, in space group Pnma, lies 20 meV per atom above the crystal.", "The relaxed crystal is itself among the listed phases, one built by analogy with a form of NdTeCl."]}, "run_times": {"relaxation_and_ground_state": ["Our DFT code, r²SCAN+rVV10 single point, 9 runs (spin-polarised): from 29 s (6 atoms, 64 k-points, light settings) to 81 s (6 atoms, 288 k-points) on 4 vCPUs (Intel Xeon), summing to 8.6 min.", "Our DFT code, r²SCAN+rVV10 single point (12 atoms, 108 k-points, spin-polarised): 91 s on 16 vCPUs (Intel Xeon).", "Our DFT code, r²SCAN+rVV10 relaxation (6 atoms, 128 k-points, spin-polarised, 7 steps): 90 s on 16 vCPUs (Intel Xeon).", "Our DFT code, r²SCAN+rVV10 single point with band energies, 3 runs (12 atoms, spin-polarised): from 47 s (32 k-points, bands at 12 k-points) to 2.2 min (108 k-points, bands at 138 k-points) on 16 vCPUs (Intel Xeon), summing to 4.1 min.", "Our DFT code, r²SCAN+rVV10+SOC single point with band energies, 2 runs (12 atoms, 32 k-points): 11 min (bands at 12 k-points) and 25 min (with a search for the band edges over many further k-points) on 16 vCPUs (Intel Xeon).", "Together these used 12 vCPU-hours."]}}